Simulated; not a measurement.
{"property": "capture of carriers at a defect's level", "host": "wurtzite GaN", "formula": "GaN", "space_group": "P6_3mc", "defect": "Mn on a site of Ga next to an interstitial H", "symbol": "Mn_Ga–H_i", "level": "(+2/+1)", "series": ["Capture at the levels of Mn_Ga–H_i in wurtzite GaN", "Capture at the (+2/+1) level of Mn_Ga in wurtzite GaN, alone and with a neighbouring defect", "Capture at the (+2/+1) level of H_i in wurtzite GaN, alone and with a neighbouring defect"], "method": "Every value is calculated by DFT, and not measured, in our plane-wave PAW DFT code. Each is under its method's name: the screened hybrid HSE06; DD-r²SCAN, which is r²SCAN with a share of 1/ε∞ = 0.184 of unscreened exact exchange; the middle-range hybrid HISS; or plain r²SCAN, whose gap is too narrow. The cell has 156 sites, on r²SCAN's lattice, with one mean-value k-point and smooth cutoffs centred on 480 eV (HSE06 and HISS) and 510 eV (DD-r²SCAN and r²SCAN). Each charge's start came from a search of many sites, shapes and spins in r²SCAN and HSE06, on an earlier build. HSE06 relaxed those starts. To find two states that a downhill path joins, one charge's structure is then given the other charge and relaxed. Each method relaxed both states at those spins, and followed each along the line through the minima, with closed shells kept unpolarised. Lower electronic states were searched for at both minima's structures, and not at the other points. The points take a looser SCF tolerance than the default, which moved a test's energy by under 0.2 meV. Where the carrier leaves its orbital on the defect, the difference of the two curves is extended as a straight line. Levels have Kumagai and Oba's correction (Phys. Rev. B 89, 195205), and count from that method's own band edges. The ions beyond the cell are added, as a second vibration that a point charge displaces, to the relaxation energies, Huang–Rhys factors, light, barriers and cross-sections. Cross-sections follow Alkauskas, Yan and Van de Walle (Phys. Rev. B 90, 075202), on each method's anharmonic curves. All take HSE06's electron–phonon coupling with the bands within 26 meV of the edge, uncorrected for the cell's charge, and a point charge's Sommerfeld factor at HSE06's harmonic mean mass. That analysis is by our own code. There is no spin–orbit coupling, dispersion term, vibrational entropy or narrowing of the gap by vibrations.", "lab_check": {"result": "This kind missed most of the marks that were set before it was compared with measurements. Only its levels passed. The figures are HSE06's, mostly for Si, Ge and GaN, and no gate oxide or silicon nitride was checked.", "levels": "Passed in HSE06 and DD-r²SCAN, and missed in the other two. 55 of 57 were found, and missed by 0.13 eV on average (10% of the gap), and by up to 0.67. DD-r²SCAN's missed by 0.13, HISS's by 0.18 and r²SCAN's by 0.28. Differences within a host missed by 0.14 eV, which is 90% of their mean size, though those over 0.2 eV had the right sign in 93% of pairs. The only three in oxides (Ga₂O₃ and ZnO) were all about 0.4 eV too shallow (34 to 71% of their depth). HSE06's gaps of GaN and AlN are 8% too narrow, and the other hybrids' 5 to 16% too wide. Oxides' gaps may be further off.", "relaxation_energies": "Missed. 20 were too large by 0.17 eV on average (53% of the measured mean), as an offset and not a factor, and the other hybrids' were larger still. In GaN about 0.07 eV of that comes from how the measured ones are defined. Changes within a host were good to 28%, and those over 0.1 eV had the right sign in 96% of pairs. Ten phonon energies were 37% too low, largely as they leave out the ions beyond the cell.", "light": "Missed. All 16 energies were too low, by 0.45 eV on average (17%; DD-r²SCAN's missed by 12% and HISS's by 11%) and by up to 1.3 in ZnO, though changes over 0.2 eV within a host all had the right sign. Ten widths in GaN were within 11% on average, but their order was unreliable.", "cross_sections": "Missed badly. 30 of 44 got a value. The 16 that release under three times their relaxation energy were off by a median factor of 10, and by up to 10⁵. The other 14 were off by a median factor of about 6,000, and by up to 10¹⁰ or more, nearly all too low, as were all 7 at attractive centres.", "barriers": "Missed. The cross-sections' own had a value for only 11, which missed by 0.02 eV on average, or as much as their size. Of the 16 classical barriers on the curves, 8 were under 0.1 eV, and the rest were 0.12 to 2.3 eV. So a high barrier or a small cross-section here doesn't show that the real capture is slow."}, "known_error": "A random sample, of 69 levels of 25 defects, was repeated in HSE06 in a cell about twice as large, at one k-point. In gaps over 2 eV the levels moved by 0.3% of the gap on average, the relaxation energies by 1.5% of their mean and the barriers by 5% of theirs. In narrower gaps those were 1.3%, 7% and 27%, the last mostly in a few cases. Cross-sections typically moved under twofold, but at worst by over 10⁵ (in Ge). By the later, fuller set of those repeats, about one in nine distances between the minima, and one in seven Huang–Rhys factors, moved by 10% or more. Searching 26 crossings in all coordinates changed their barriers by about 20% of their mean, and lowered 5 by over 0.1 eV. In a small cell, VASP's HSE06 repeated 172 sums of the two relaxation energies to 0.3% of their mean in the wider gaps, and to 0.5% in the narrower. In one more it ended in another electronic state, and was 55% higher. A barrier that rests on an extended curve is rough. Searching 61 defects again, with three times the random moves, found a lower state at 7 of their 183 stable charges (4%).", "definitions": "Q is the mass-weighted distance along the straight line from the higher charge's minimum (x = 0) to the lower's (x = 1). A charge's relaxation energy is its energy at the other's structure above its own minimum. Its phonon energy is from the cell's curvature along Q about that minimum, and its Huang–Rhys factor counts the phonons in its relaxation. A barrier on the curves is the least classical energy at which the two states meet, with the carrier at its band's edge. Tunnelling or a crossing off the line can make a real activation energy far lower, and a repulsive centre's field adds to it. Marcus's is (released − λ)²/4λ, for the mean relaxation energy λ, where the two are within twofold. A capture is inverted if it releases more than the final charge's relaxation energy. Light's energies are vertical ones, between the level and that band's edge. They're given where they lie in the gap and both charges keep the carrier on the defect, and don't show that it glows. A width is at half height, for a Gaussian. It takes one vibration along the line for all those in the cell, and so is narrower than they would give wherever soft and stiff ones both take part. A cross-section is for direct capture by many phonons alone, into one final structure, and is the coefficient over √(3kT/m), with the density-of-states mass. It leaves out capture through excited or hydrogen-like states, other vibrations, Auger capture and light, so a real one can be far larger. The carrier is taken to be in its band, though many oxides trap holes by themselves. A host's atom between the sites, with an empty site beside it, has sometimes just swung aside by about 1 Å, with its bonds whole. A small v is a vacancy.", "notes_with_values_in_HSE06_unless_they_name_another_method": ["Some of these results are doubtful; see the notes after them."], "band_gap_eV": {"HSE06": 3.21, "DD-r²SCAN": 3.69, "HISS": 4.06, "r²SCAN": 2.36}, "level_above_valence_band_eV": {"HSE06": 0.25, "DD-r²SCAN": 0.36, "HISS": 0.24, "r²SCAN": 0.15}, "distance_between_the_minima_u½Å": {"HSE06": 1.84, "DD-r²SCAN": 1.81, "HISS": 1.82, "r²SCAN": 1.68}, "longest_move_of_an_atom_Å": {"HSE06": 0.14, "DD-r²SCAN": 0.14, "HISS": 0.14, "r²SCAN": 0.13}, "part_of_each_relaxation_energy_from_ions_beyond_the_cell_eV": 0.14, "states": [{"charge": 2, "net_spin_μB": 3, "structure_in_HSE06": "One Mn lies 0.81 Å from a 4-fold site of Ga, with 4 N at 1.80 to 2.36 Å, 1 H at 1.98 Å and 3 Ga at 2.72 Å. One H lies between the sites, with 1 N at 1.01 Å. Those two atoms are 1.98 Å apart.", "relaxation_is_a_rough_one_from_an_extended_curve_in": "r²SCAN", "relaxation_energy_eV": {"HSE06": 0.63, "DD-r²SCAN": 0.58, "HISS": 0.66, "r²SCAN": 0.54}, "phonon_energy_meV": {"HSE06": 37, "DD-r²SCAN": 36, "HISS": 39, "r²SCAN": 37}, "Huang_Rhys_factor": {"HSE06": 15.0, "DD-r²SCAN": 14.0, "HISS": 15.0, "r²SCAN": 12.0}}, {"charge": 1, "net_spin_μB": 4, "structure_in_HSE06": "One Mn lies 0.74 Å from a 4-fold site of Ga, with 4 N at 1.88 to 2.43 Å, 1 H at 1.94 Å and 2 Ga at 2.72 to 2.73 Å. One H lies between the sites, with 1 N at 1.01 Å. Those two atoms are 1.94 Å apart.", "relaxation_energy_eV": {"HSE06": 0.77, "DD-r²SCAN": 0.74, "HISS": 0.84, "r²SCAN": 0.65}, "phonon_energy_meV": {"HSE06": 39, "DD-r²SCAN": 39, "HISS": 42, "r²SCAN": 39}, "Huang_Rhys_factor": {"HSE06": 18.0, "DD-r²SCAN": 17.0, "HISS": 18.0, "r²SCAN": 15.0}}], "electron_capture": {"reaction": "Mn_Ga–H_i(+2) + e⁻ → Mn_Ga–H_i(+1)", "centre": "attractive", "energy_released_eV": {"HSE06": 2.97, "DD-r²SCAN": 3.33, "HISS": 3.82, "r²SCAN": 2.22}, "barrier_rests_on_an_extended_curve_in": "HSE06, DD-r²SCAN, HISS and r²SCAN", "barrier_on_the_curves_eV": {"HISS": "over 2.5"}, "Marcus's_barrier_eV": {"HSE06": 1.83, "DD-r²SCAN": "over 2.5", "HISS": "over 2.5", "r²SCAN": 1.1}, "emitted_light_eV": {"HSE06": 2.19, "DD-r²SCAN": 2.59, "HISS": 2.98, "r²SCAN": 1.57}, "doubts_on_the_cross_section": "In HSE06 the capture releases over three times its relaxation energy, where one vibration gives far too little, and other routes usually take over. The coupling along the line is very weak, as it is where symmetry forbids it, so other vibrations, or a band just past the edge, may carry the capture. An attractive centre often captures much faster through its hydrogen-like states.", "direct_multiphonon_cross_section_at_300_K_cm²": {"HSE06": "under 1e-24", "DD-r²SCAN": "under 1e-24", "HISS": "under 1e-24", "r²SCAN": 1.6e-24}, "in_HSE06": {"coupling_eV_per_u½Å": 0.0011, "coupling_taken_at": "Mn_Ga–H_i(+1)", "Sommerfeld_factor_at_300_K": 15.0}}, "hole_capture": {"reaction": "Mn_Ga–H_i(+1) + h⁺ → Mn_Ga–H_i(+2)", "centre": "repulsive", "energy_released_eV": {"HSE06": 0.25, "DD-r²SCAN": 0.36, "HISS": 0.24, "r²SCAN": 0.15}, "barrier_on_the_curves_eV": {"HSE06": 0.07, "DD-r²SCAN": 0.03, "HISS": 0.08, "r²SCAN": 0.08}, "Marcus's_barrier_eV": {"HSE06": 0.07, "DD-r²SCAN": 0.03, "HISS": 0.09, "r²SCAN": 0.08}, "absorbed_light_that_frees_the_carrier_eV": {"HSE06": 1.02, "DD-r²SCAN": 1.1, "HISS": 1.08, "r²SCAN": 0.8}, "no_cross_section": "No usable electron–phonon coupling was obtained."}, "agreement_between_methods": {"the_level_lies": {"in the gap's lower half": "HSE06, DD-r²SCAN, HISS and r²SCAN"}, "the_lower_barrier_on_the_curves_is": {"the hole's": "HSE06, DD-r²SCAN, HISS and r²SCAN"}, "the_electron's_capture_is": {"inverted": "HSE06, DD-r²SCAN, HISS and r²SCAN"}, "the_hole's_capture_is": {"not inverted": "HSE06, DD-r²SCAN, HISS and r²SCAN"}, "range_of_λ_among_the_hybrids_as_percent_of_its_mean": 13}, "atoms_in_HSE06": {"orbital_that_takes_the_carrier": "By Löwdin's projections at x = 0.5 and one k-point, which can make like atoms differ, it has 33% on Mn1 (mostly d), 20% on N3 (mostly p), 18% on N4 (mostly p) and 7% on N2 (mostly p), and 4% on the half of the atoms that is furthest from the defect.", "bonds_and_near_distances_that_change_most_Å_from_+2_to_+1": ["N2–Mn1 1.803 → 1.913", "Ga5–N3 2.025 → 1.931", "N4–Ga4 2.023 → 1.931", "N3–Mn1 1.803 → 1.884", "N4–Mn1 1.804 → 1.882", "N5–Mn1 2.363 → 2.434"], "columns": "atom | place at x = 0, in Å from the defect's middle | move to x = 1, in Å | moments at x = 0 and 1, in μB | Bader charges likewise", "nearest_atoms": ["Mn1 | 0.00 0.00 -0.99 | 0.00 -0.10 0.07 | 2.94 3.60 | 1.55 1.49", "H1 | 0.00 0.00 0.99 | -0.01 0.12 0.01 | 0.02 0.03 | 0.28 0.27", "N1 | 0.00 0.00 2.00 | 0.00 0.01 0.01 | 0.04 0.04 | -1.46 -1.46", "N2 | 0.00 1.80 -0.89 | 0.00 0.01 0.03 | -0.05 -0.01 | -1.51 -1.59", "N3 | 1.56 -0.90 -0.89 | 0.14 -0.02 -0.01 | -0.05 0.05 | -1.51 -1.66", "N4 | -1.56 -0.90 -0.89 | -0.14 -0.01 -0.01 | -0.05 0.04 | -1.52 -1.65", "N5 | 0.00 0.00 -3.35 | 0.00 -0.02 0.00 | 0.08 0.07 | -1.69 -1.70", "Ga1 | 0.00 1.89 2.47 | 0.00 0.02 0.01 | 0.00 0.00 | 1.71 1.70", "Ga2 | 1.64 -0.94 2.47 | 0.00 0.01 -0.02 | 0.00 0.00 | 1.71 1.70", "Ga3 | -1.64 -0.95 2.47 | -0.01 0.01 -0.01 | 0.00 0.00 | 1.71 1.70", "Ga4 | -3.21 0.03 -0.17 | -0.03 -0.01 -0.02 | 0.00 0.02 | 1.70 1.70", "Ga5 | 3.21 0.03 -0.16 | 0.03 -0.02 -0.02 | 0.00 0.02 | 1.70 1.70"]}, "curves_in_HSE06": {"columns": "x | Q in u½Å | the cell's energy in eV above its own minimum, of Mn_Ga–H_i(+2) | of Mn_Ga–H_i(+1). Brackets mark a point that the curve leaves out, as one charge's electrons are changing their state there or before it, and a dash one that wasn't obtained.", "points": ["-1.99 | -3.67 | 2.608 | (5.007)", "-1.48 | -2.73 | 1.409 | (3.385)", "-0.99 | -1.83 | 0.613 | (2.152)", "-0.51 | -0.93 | 0.153 | (1.246)", "0.00 | 0.00 | 0.000 | (0.631)", "0.25 | 0.46 | 0.035 | 0.359", "0.50 | 0.92 | 0.134 | 0.159", "0.75 | 1.38 | 0.289 | 0.039", "1.00 | 1.84 | 0.485 | 0.000", "1.47 | 2.71 | (0.840) | 0.137", "1.99 | 3.67 | – | 0.593", "2.53 | 4.66 | – | 1.391", "3.11 | 5.73 | – | 2.586"]}, "host_crystal": {"primitive_cell_Å": ["3.1839 0.0000 0.0000", "-1.5920 2.7574 0.0000", "0.0000 0.0000 5.1846"], "supercell_matrix": [[3, -1, 1], [-2, -3, 2], [1, -2, -2]], "nearest_image_Å": 12.6, "means_over_directions_in_r²SCAN": {"optical_permittivity": 5.43, "static_permittivity": 9.95, "mean_longitudinal_optical_phonon_meV": 91}, "masses_of_one_band_and_valley_in_HSE06": {"electron": {"density_of_states": 0.2, "harmonic_mean": 0.2}, "hole": {"density_of_states": 1.4, "harmonic_mean": 0.51}}}, "notes_on_the_results": {"notes_with_values_in_HSE06_unless_they_name_another_method": ["In the search for starts this pair at +2 lay above its separated parts at every Fermi level, so there it isn't bound, and would last only while they can't move.", "In HSE06, DD-r²SCAN, HISS and r²SCAN the carrier changes its orbital on the defect between the minima. The curves keep to one orbital, so barriers beyond that change are less sure."]}, "run_times": ["HSE06 relaxation and search for lower electronic states in our DFT code, 3 runs (157 atoms): 31 to 36 s each on one H100.", "HSE06 in our DFT code: both charges' relaxations, the points of both curves, and the searches for lower electronic states (157 atoms): 277 s on one H100.", "HSE06 relaxation of the perfect supercell, and band edges in the primitive cell, in our DFT code (156 atoms): 19 s on one H200.", "HSE06 electron–phonon couplings with the band edges in our DFT code (157 atoms): 170 s on one H100.", "DD-r²SCAN in our DFT code: both charges' relaxations, the points of both curves, and the searches for lower electronic states (157 atoms): 337 s on one H100.", "DD-r²SCAN relaxation of the perfect supercell, and band edges in the primitive cell, in our DFT code (156 atoms): 17 s on one H200.", "HISS in our DFT code: both charges' relaxations, the points of both curves, and the searches for lower electronic states (157 atoms): 342 s on one H100.", "HISS relaxation of the perfect supercell, and band edges in the primitive cell, in our DFT code (156 atoms): 28 s on one H200.", "r²SCAN in our DFT code: both charges' relaxations, the points of both curves, and the searches for lower electronic states (157 atoms): 1,334 s on 32 vCPUs (AMD EPYC 9755).", "r²SCAN relaxation of the perfect supercell, and band edges in the primitive cell, in our DFT code (156 atoms): 12 s on one H200."]}